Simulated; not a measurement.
{"formula": "Ba2GaBiP", "space_group": "P2_1/m", "property": "plasma frequency and Fermi velocity", "method": {"name": "r²SCAN+rVV10", "program": "The DFT code and BoltzTraP2 26.3.1", "known_error": "In our tests on 28 metals, its plasma frequencies missed the measured ones by 13% in the median and were mostly too high, most of all in the magnets Fe and FeSn, at 1.7 and 2.6 times the measured."}, "notes": ["BoltzTraP2 interpolated the bands from 448 irreducible k-points. The sums over the Fermi surface are at 300 K, without spin–orbit coupling. The plasma frequency is Drude's, unscreened. All electrons are taken to have one mean free path λ, which isn't calculated. Correlations that make electrons heavier are left out."], "values": {"plasma_frequency_eV": 2.52, "rms_fermi_velocity_1e5_m_per_s": 4.64, "resistivity_times_mean_free_path_1e-16_ohm_m2": 38.1, "lowest_plasma_frequency_eV": 0.74, "highest_plasma_frequency_eV": 4.09, "resistivity_times_mean_free_path_along_best_axis_1e-16_ohm_m2": 14.9, "resistivity_times_mean_free_path_along_worst_axis_1e-16_ohm_m2": 365}, "structure": {"cell": {"a": 7.647, "b": 4.647, "c": 10.226, "beta": 107.79}, "sites": [["Ba", "2e", 0.2127, 0.25, 0.395], ["Ba", "2e", 0.2436, 0.25, 0.9801], ["Ga", "2e", 0.5223, 0.25, 0.7229], ["Bi", "2e", 0.6864, 0.25, 0.2963], ["P", "2e", 0.83, 0.25, 0.8309]], "relaxed_in": "r²SCAN+rVV10", "starting_structure": "a calculated one from the Alexandria database"}, "ground_state": {"method": "r²SCAN+rVV10", "program": "dft", "energy_above_hull_meV_per_atom": 49, "magnetic_order": "none"}, "notes_on_the_results": {"notes": ["The plasma frequency is 4.09 eV along b, 1.34 at 24° from [101] and 0.74 at 6° from [10−1], with a root mean square of 2.52. On their own k-mesh, these sums have 0.39 states per eV and atom at the Fermi level.", "The resistivity times λ is 14.9 × 10⁻¹⁶ Ω m² along b, 112 at 24° from [101] and 365 at 6° from [10−1], with a harmonic mean of 38.1."]}, "run_times": {"this_property": ["r²SCAN+rVV10 single point with band energies, 5 runs (10 atoms, 140 k-points): from 13 s (bands at 180 k-points) to 25 s (bands at 448 k-points) on 16 vCPUs (AMD EPYC), summing to 96 s.", "BoltzTraP2, band interpolation and Boltzmann transport, 3 runs (10 atoms, 3 bands): from 3 s (72 irreducible k-points) to 4 s (448 irreducible k-points) on 4 vCPUs (AMD EPYC), summing to 10 s.", "Together these used 26 vCPU-minutes."]}}